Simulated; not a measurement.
{"film": "amorphous In–Ga–Zn oxide (In:Ga:Zn = 2:1:1)", "defect": "an oxygen vacancy", "method": "Plane-wave PAW DFT in VASP 6.6.1, with the potentials In_d, Ga_d_GW, Zn, O and H, at 450 eV, in a periodic amorphous cell of about 72 metal atoms, made self-consistent at the one k-point (¼, ¼, ¼). Each run begins with a rough one in PBEsol, which in a charged cell gives a BRMIX warning, as it starts from neutral atoms. Every run is a single point at a structure that r²SCAN relaxed in our DFT code, in a cell that a learned potential had quenched. A defect's structure is a minimum from a search about one site. It needn't be the lowest there, nor its charge the stable one. The cell has one defect for about 100 O, and a uniform background cancels any charge. Its O are matched to the perfect film's by the least movement, which also names any vacant site, and a distance from the defect is from the nearest of that site and its H. The O K edge is the absorption of X-rays by one O's 1s electron, in the dipole approximation, as the mean of three polarisations. The cell is made self-consistent, without spin, with a whole 1s electron or half of one taken from that O and from the cell, in the meta-GGA r²SCAN or LAK. With that density held, the empty levels are found at four special k-points. A line's energy is its level, plus the cost in total energy of the whole hole in the same functional, plus one constant for each method, which puts crystalline ZnO's highest peak at 537.6 eV, the median of seven published spectra, which span 1.1 eV. Lines are Gaussians, 1 eV wide at half height, and there are no vibrations or excitations of a second electron. Everything is for 528 to 548 eV. The edge is where the cross-section first reaches 0.25 Mb, the mean energy is weighted by it, and a peak is a maximum that stands out by 3% of the highest. An initial-state shift is the depth of r²SCAN's 1s level with no hole, less the mean in the perfect cell. For that, the levels of the half of the atoms that lie furthest from the defect are aligned with the perfect cell's. The O is the hydroxyl's, or at a vacancy the one within 4 Å whose level the vacancy changes most, up or down. It's compared with the O at the same site of the perfect film. A film's spectrum would be the mean over all its O. The initial-state shifts aren't corrected for the charged defect's periodic images or background. In, Ga and Zn count as bonded to O within 2.65, 2.35 and 2.5 Å, and to H within 2.45, 2.2 and 2.25, and H to O within 1.3.", "film's_making": "The film is modelled by 8 cubic, periodic and stoichiometric cells of 171 atoms, with no surface and no hydrogen of their own. A learned potential cooled each from a melt, at 10 K/ps from 1,900 to 700 K, at no pressure. r²SCAN relaxed the cells to zero pressure, though a cube keeps a shear stress of about 1 GPa, and aged them: it put a vacancy (neutral, and +2) or a proton at each O, or a hydride beside each metal atom, relaxed, undid that and relaxed again, and kept any form that was over 0.04 eV lower with no O–O or metal–metal bond. A wider search can still find lower ones. A sputtered or ALD film isn't made so, and its structure may differ.", "known_errors": "At three sites in r²SCAN with a whole hole, a 3×3×3 mesh in place of the four k-points changed the cross-section by 1% on average, and moved the edge and peaks by at most 0.1 eV, though a faint peak can come or go. No larger cell was tried, and no second code has repeated a spectrum.", "lab_check": "Six measured peaks of crystalline β-Ga₂O₃, In₂O₃ and Mg(OH)₂ were compared with our nearest ones. On the scale that we had fixed beforehand, from the highest peaks of ZnO and MgO, r²SCAN's with a whole hole were 1.0 eV off on average, or 30% of the peaks' spacing, which misses our bar of 15%. That matched different peaks of MgO, so after seeing the spectra we set the scale here on ZnO alone. On it the miss is 0.5 eV (15%) with a whole hole in either functional, which is no fresh test. Half a hole does as well on the oxides, but gives no separate first peak in the hydroxide. The heights weren't checked, and we found no measured spectrum of a film like these or of a defect.", "series": "O K edges: oxygen vacancies in amorphous In–Ga–Zn oxide (In:Ga:Zn = 2:1:1)", "cell": {"name": "cell 3, site 115", "atoms_with_no_defect": "In36 Ga18 Zn18 O99", "side_Å": 13.0, "film's_density_g/cm³": 6.1}, "charge": "+2", "metals_about_the_vacant_site_in_the_perfect_film": "In3Zn", "atoms_within_4_Å_of_the_defect_or_described_below,_by_their_numbers_in_this_cell,_xyz_in_Å": "the vacant site: 0.00 0.00 0.00; In 3: 0.71 -1.11 -1.95; O 164: -1.06 2.21 0.13; Zn 58: -2.22 0.79 0.68; In 13: -0.53 -2.23 1.26; In 29: 0.86 2.27 0.99; O 111: 0.18 -2.68 -0.59; O 153: -1.96 -0.76 1.80; O 156: -0.41 0.38 -2.74; O 103: 2.53 -0.92 -1.02; O 92: 2.54 1.08 1.50; O 89: 1.03 -1.76 2.41; O 131: 0.21 1.40 2.93; O 154: 1.27 2.91 -1.13; In 20: -0.33 2.40 -2.34; O 87: -3.32 0.43 -0.87; Zn 54: -1.26 0.09 3.38; Zn 65: 2.01 0.17 3.21; In 0: 3.79 -0.09 0.37; O 150: -0.80 -2.37 -3.05", "O": "atom 111", "is": "the most changed O within 4 Å", "neighbours_(and_how_many_O_each_metal_has)": "Ga at 2.03 Å (5 O), In at 2.03 Å (4 O), In at 2.14 Å (5 O), In at 2.39 Å (7 O)", "from_the_defect_Å": 2.75, "in_the_perfect_film": "Ga at 1.91 Å (5 O), In at 2.05 Å (5 O), In at 2.25 Å (6 O), In at 2.36 Å (6 O)", "moved_from_there_Å": 0.16, "initial-state_shift_in_r²SCAN_eV": 0.4, "of_which_the_change_from_the_perfect_film_eV": 0.6, "absorption_in_the_perfect_film": {"cross-section_in_Mb_at_every_0.5_eV_from_528_eV": {"r²SCAN, whole hole": "0.00 0.00 0.00 0.00 0.02 0.08 0.16 0.29 0.47 0.61 0.61 0.63 0.66 0.69 0.69 0.62 0.51 0.44 0.51 0.65 0.68 0.67 0.76 0.85 0.89 0.78 0.72 0.72 0.62 0.49 0.43 0.45 0.43 0.41 0.37 0.34 0.33 0.36 0.40 0.39 0.33", "r²SCAN, half a hole": "0.00 0.00 0.00 0.01 0.05 0.12 0.23 0.38 0.56 0.61 0.58 0.62 0.71 0.77 0.76 0.65 0.52 0.50 0.61 0.69 0.69 0.72 0.84 1.00 0.98 0.90 0.93 0.92 0.78 0.63 0.59 0.57 0.54 0.51 0.44 0.40 0.40 0.45 0.48 0.43 0.36", "LAK, whole hole": "0.00 0.00 0.00 0.01 0.03 0.10 0.18 0.30 0.47 0.56 0.56 0.60 0.64 0.68 0.70 0.62 0.48 0.41 0.49 0.63 0.65 0.64 0.72 0.82 0.86 0.75 0.69 0.69 0.60 0.48 0.43 0.45 0.43 0.40 0.37 0.33 0.33 0.35 0.39 0.38 0.32"}, "peaks_in_eV_(and_Mb)": {"r²SCAN, whole hole": "534.7 (0.70), 539.9 (0.90), 547.2 (0.40)", "r²SCAN, half a hole": "534.7 (0.78), 539.7 (1.02), 541.2 (0.94), 546.9 (0.48)", "LAK, whole hole": "534.8 (0.70), 537.8 (0.66), 539.9 (0.87), 547.2 (0.39)"}, "edge_eV": {"r²SCAN, whole hole": 531.37, "r²SCAN, half a hole": 531.08, "LAK, whole hole": 531.31}, "mean_energy_eV": {"r²SCAN, whole hole": 538.97, "r²SCAN, half a hole": 539.14, "LAK, whole hole": 538.97}}, "absorption_with_the_defect": {"cross-section_in_Mb_at_every_0.5_eV_from_528_eV": {"r²SCAN, whole hole": "0.00 0.00 0.00 0.00 0.02 0.08 0.18 0.35 0.62 0.76 0.72 0.64 0.63 0.68 0.74 0.73 0.62 0.56 0.52 0.47 0.47 0.52 0.63 0.72 0.77 0.79 0.74 0.65 0.55 0.47 0.41 0.38 0.39 0.38 0.40 0.40 0.39 0.40 0.40 0.42 0.43", "r²SCAN, half a hole": "0.00 0.00 0.00 0.01 0.04 0.12 0.24 0.44 0.69 0.80 0.73 0.65 0.68 0.78 0.86 0.80 0.73 0.67 0.61 0.56 0.54 0.61 0.70 0.81 0.91 0.93 0.89 0.78 0.68 0.59 0.51 0.50 0.48 0.48 0.48 0.45 0.45 0.44 0.48 0.54 0.48", "LAK, whole hole": "0.00 0.00 0.00 0.00 0.04 0.13 0.22 0.43 0.63 0.66 0.63 0.61 0.63 0.66 0.71 0.71 0.61 0.54 0.48 0.44 0.45 0.50 0.60 0.69 0.74 0.76 0.72 0.63 0.53 0.46 0.41 0.39 0.40 0.39 0.39 0.39 0.38 0.40 0.40 0.42 0.42"}, "peaks_in_eV_(and_Mb)": {"r²SCAN, whole hole": "532.5 (0.76), 535.2 (0.75), 540.4 (0.79)", "r²SCAN, half a hole": "532.5 (0.80), 535.0 (0.86), 540.3 (0.94), 547.5 (0.54)", "LAK, whole hole": "532.3 (0.66), 535.3 (0.73), 540.4 (0.76)"}, "edge_eV": {"r²SCAN, whole hole": 531.26, "r²SCAN, half a hole": 531.02, "LAK, whole hole": 531.1}, "mean_energy_eV": {"r²SCAN, whole hole": 538.8, "r²SCAN, half a hole": 538.93, "LAK, whole hole": 538.78}}, "change_from_the_perfect_film_eV": {"edge": {"r²SCAN, whole hole": -0.1, "r²SCAN, half a hole": -0.06, "LAK, whole hole": -0.21}, "mean energy": {"r²SCAN, whole hole": -0.16, "r²SCAN, half a hole": -0.21, "LAK, whole hole": -0.18}}, "run_times": ["r²SCAN ground state, with core levels and field gradients, in VASP, 2 runs (170 to 171 atoms): 623 to 676 s each on 16 vCPUs (AMD EPYC, Intel Xeon).", "r²SCAN single point with a core hole, and its absorption at that density, in VASP, 2 runs (170 to 171 atoms): 1,912 to 2,374 s each on 16 vCPUs (Intel Xeon).", "r²SCAN single point with half a core hole, and its absorption at that density, in VASP, 2 runs (170 to 171 atoms): 1,701 to 2,133 s each on 16 vCPUs (AMD EPYC, Intel Xeon).", "LAK single point with a core hole, and its absorption at that density, in VASP, 2 runs (170 to 171 atoms): 2,411 to 3,102 s each on 16 vCPUs (AMD EPYC, Intel Xeon).", "LAK ground state, with core levels and field gradients, in VASP, 2 runs (170 to 171 atoms): 622 to 888 s each on 16 vCPUs (AMD EPYC)."]}